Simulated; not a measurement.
{"formula": "Au3Sn2Sb2", "space_group": "C2/m", "property": "surface energy and work function", "of": {"face": "(2 0 -1)", "termination": "Sn, with AuSb at 0.18 Å beneath it as cut"}, "method": {"name": "r²SCAN+rVV10 on a slab", "program": "dft", "known_error": "In our r²SCAN tests, work functions were 0.2 eV too low on average and up to 0.7 (37 faces of 16 crystals), and five elements' mean surface energies within 21% of measurement; compounds' are untested."}, "notes": ["The surface stress is rough: in our test on one face of a metal, it went from 0.8 to 1.9 N/m with the mesh and the thickness.", "The cut breaks 7.1 Au–Sn (2.77 Å) and 3.5 Sb–Sb (3.00 Å) bonds per nm², for the two new faces together.", "The slab is bare and stoichiometric. A learned potential (PET-OMat) chose its cut and starting positions, from which r²SCAN+rVV10 relaxed it. A reconstruction may have been missed, and no other thickness was tried.", "The values leave out spin–orbit coupling."], "structure": {"cell": {"a": 12.797, "b": 4.379, "c": 7.172, "beta": 123.38}, "sites": [["Au", "2a", 0, 0, 0], ["Au", "4i", 0.2738, 0, 0.2872], ["Sn", "4i", 0.3613, 0, 0.0102], ["Sb", "4i", 0.1051, 0, 0.4646]], "relaxed_in": "r²SCAN+rVV10", "starting_structure": "a calculated one from the Alexandria database", "slab": {"atoms": 21, "thickness_A": 17.8, "surface_cell": {"a": 4.38, "b": 6.83, "gamma": 71.3}}}, "values": {"surface_energy_J_per_m2": 0.69, "work_function_eV": 4.48, "tensile_surface_stress_averaged_over_directions_N_per_m": 0.9, "outer_atoms_move_out_from_slab_middle_A": {"Sn": -0.01}}, "ground_state": {"method": "r²SCAN+rVV10", "program": "dft", "energy_above_hull_meV_per_atom": 29, "magnetic_order": "none"}, "notes_on_the_results": {"notes": ["Another cut of this face gives 0.7 J/m²."]}, "run_times": {"this_property": ["The learned potential PET-OMat, first guess at the structure, which DFT may not use (7 atoms): 9 s on 4 vCPUs (AMD EPYC).", "The learned potential PET-OMat, screening and relaxations of candidate slabs, 3 runs (at most 112 atoms): from 40 s (1 face) to 4.4 min (15 faces) on 16 vCPUs, summing to 6.1 min.", "r²SCAN+rVV10 relaxation in a fixed cell, 4 runs (cell with vacuum): from 30 s (21 atoms, 81 k-points, 7 steps) to 4.5 min (42 atoms, 30 k-points, 7 steps) on 16 vCPUs, summing to 7.5 min.", "r²SCAN+rVV10 single point, 8 runs: from 30 s (21 atoms, 104 k-points, cell with vacuum) to 2.8 min (42 atoms, 56 k-points, cell with vacuum) on 16 vCPUs, summing to 8.6 min.", "Together these used 5.9 vCPU-hours.", "These runs were for 4 cuts of its faces together."]}}